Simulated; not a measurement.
{"material": "amorphous Si₈₈H₁₂ at 2.099 g/cm³", "nominal_atomic_percent": {"H": 12.0, "Si": 88.0}, "how_its_cells_were_made": "Learned potentials (NEPs) cooled 6 melts of about 109 atoms (starting temperature 2000 to 2400 K) at 4.9 to 83 K/ps, at the stated density. Of several coolings of each, the amorphous one of lowest energy was annealed by the learned potential PET-MAD. The amorphous ones were 6 from NEP89. VASP, in r²SCAN+rVV10 without spin, then relaxed each glass's atoms at 0 K. Springs hindered gas molecules from forming while it was hot. The density is an input. So fast a quench leaves far more dangling bonds than a real film has, and the composition may really crystallise or unmix.", "cell": "Number 6 of 6. One cell's values scatter about the glass's.", "atoms_in_the_cell": {"H": 12, "Si": 93}, "structure": {"method": "A learned potential's quench, last relaxed in r²SCAN+rVV10 by our DFT code.", "cubic_cell_side_angstrom": 12.757, "positions_angstrom": {"H": [[12.11, 1.36, 10.81], [1.31, 8.78, 1.16], [2.13, 5.77, 10.95], [1.74, 2.72, 0.66], [0.42, 3.21, 2.41], [0.37, 10.98, 11.62], [10.25, 3.77, 9.55], [0.27, 2.89, 8.94], [1.37, 0.32, 9.83], [0.02, 6.01, 11.08], [1.8, 4.95, 0.69], [4.29, 0.86, 10.97]], "Si": [[8.43, 5.51, 11.74], [10.7, 1.32, 11.3], [2.39, 6.03, 3.65], [2.36, 10.18, 3.42], [0.01, 3.12, 7.49], [5.08, 6.29, 10.15], [4.8, 3.21, 0.03], [7.41, 5.7, 6.8], [3.45, 1.37, 7.56], [7.04, 3.34, 6.96], [3.35, 2.22, 3.42], [7.19, 9.63, 10.76], [4.95, 5.2, 1.3], [6.15, 4.86, 3.44], [8.55, 2.71, 1.6], [9.66, 6.59, 10.01], [7.77, 10.83, 3.52], [6.68, 2.88, 4.66], [10.19, 8.38, 1.84], [6.35, 9.56, 6.14], [10.88, 9.35, 3.9], [2.75, 12.54, 0.81], [9.36, 8.78, 10.68], [12.66, 0.2, 3.1], [11.98, 2.32, 2.49], [7.55, 3.42, 11.02], [2.77, 6.71, 9.98], [0.36, 6.13, 4.74], [3.15, 4.11, 4.9], [10.04, 4.77, 0.55], [12.13, 10.7, 12.7], [10.93, 6.52, 6.45], [3.57, 10.82, 10.17], [6.37, 12.59, 0.29], [7.01, 6.74, 4.67], [0.13, 5.39, 6.99], [6.78, 6.47, 0.53], [8.68, 2.05, 3.82], [4.48, 9.13, 0.6], [4.48, 12.72, 6.01], [4.94, 3.1, 8.25], [9.11, 6.92, 7.76], [6.18, 11.64, 7.15], [8.64, 8.79, 4.61], [5.51, 6.44, 7.86], [6.88, 2.12, 0.1], [4.26, 12.36, 11.81], [9.88, 11.0, 7.63], [1.03, 11.49, 7.08], [11.05, 8.59, 12.43], [2.31, 12.43, 8.85], [10.73, 10.42, 9.76], [12.21, 8.2, 5.47], [2.12, 8.88, 10.73], [2.69, 5.99, 1.28], [4.87, 8.62, 7.64], [5.3, 3.94, 10.5], [12.74, 8.98, 9.57], [10.97, 5.28, 4.42], [3.14, 8.12, 4.45], [5.83, 7.98, 11.7], [5.61, 10.32, 9.09], [8.21, 9.7, 1.55], [5.98, 12.1, 2.64], [4.05, 11.02, 2.02], [0.66, 9.2, 7.29], [10.27, 11.8, 11.69], [2.17, 6.15, 7.79], [10.66, 2.54, 0.57], [3.02, 2.1, 1.11], [0.87, 11.35, 1.73], [9.37, 2.58, 9.8], [8.3, 12.58, 6.92], [8.57, 9.08, 6.93], [8.92, 12.57, 4.55], [2.71, 8.21, 6.8], [1.66, 0.92, 4.45], [5.5, 8.47, 4.23], [1.83, 2.49, 6.19], [11.04, 1.87, 6.53], [8.06, 11.08, 12.39], [3.98, 4.87, 7.03], [2.52, 11.67, 5.25], [10.01, 6.12, 2.48], [10.75, 2.94, 4.41], [11.09, 11.71, 4.32], [8.02, 5.06, 2.07], [8.9, 1.97, 7.59], [2.38, 8.16, 0.32], [11.83, 7.11, 10.72], [11.62, 12.23, 6.53], [6.25, 8.35, 1.95], [5.27, 1.08, 4.1]]}}, "density": {"method": "It's an input.", "g_per_cm3": 2.1}, "pressure": {"method": "The static pressure at that density, in r²SCAN+rVV10 by our DFT code.", "known_error": "It was within 1.5 GPa of VASP's in 19 films. It depends on the quench, and isn't a prediction of a deposited film's stress.", "gpa": -0.6}, "thermal_conductivity": {"method": "Calculated by the harmonic theory of Allen and Feldman, in r²SCAN+rVV10 without spin, by our plane-wave PAW DFT code. That relaxed the cell's atoms again at its volume, to 0.003 eV/Å, and found its force constants by perturbation theory, at 500 eV and the k-point (¼, ¼, ¼). They were interpolated to 4×4×4 wavevectors, with the long-ranged forces of the Born charges. A mode's diffusivity sums its couplings to the others by the heat flux, and we gave that sum's delta function a Gaussian's standard deviation of 1.1 meV, which is four spacings of the lower half of the modes. The modes have Bose–Einstein statistics, and the structure is frozen at every temperature. Anharmonicity, the long free paths of sound waves, any electrons' heat and a film's interfaces are left out.", "known_error": "It failed its check, and can read far too low. For 17 films of silicon nitride, silicon and carbon at room temperature, it gave a median 0.7 of the measured value, and 0.4 to 1.0 for eight in ten. It told them apart no better than one constant does. Hydrogenated silicon came out at a third of the measured value, and a bulk diamond-like carbon at under a tenth. Three carbon films read 0.8 to 1.5 at room temperature, and 0.4 to 0.9 at 100 K.", "cautions": ["Some of these results are doubtful; see the notes after them."], "at_300_k_w_per_m_k": 0.664, "along_x_y_and_z_at_300_k_w_per_m_k": [0.61, 0.719, 0.664], "by_temperature_w_per_m_k": {"100 K": 0.405, "150 K": 0.527, "200 K": 0.597, "250 K": 0.638, "300 K": 0.664, "400 K": 0.693, "500 K": 0.707, "600 K": 0.716}, "notes_on_the_results": {"cautions": ["In this cell, halving or doubling the Gaussian changes the value at 100 K by 15%."]}}, "dielectric_response": {"method": "Perturbation theory in r²SCAN+rVV10 by our DFT code, on a shifted 2×2×2 mesh, with the ions' part from the harmonic modes at Γ. One soft mode can dominate that part in a cell.", "known_error": "These weren't checked against measurements, and defect levels in a quenched cell's gap can inflate them. In 16 cells the electronic constant was a median 7% above that of a method in VASP, and the static one 11%.", "electronic_dielectric_constant": 14.0, "static_dielectric_constant": 14.8, "mean_born_charges_e": {"H": -0.63, "Si": 0.08}}, "run_times": ["r²SCAN+rVV10 relaxation, perturbation theory with a field and Allen–Feldman sums in our DFT code (105 atoms): 1,685 s on 16 vCPUs (AMD EPYC)."]}